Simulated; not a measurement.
{"material": "amorphous Si₉₀Ta₁₀ oxynitride with 40% N", "family": "silicate, aluminate and oxynitride glasses", "design": {"Al": 0, "Mg": 0, "Sr": 0, "La": 0, "Y": 0, "Sc": 0, "Ta": 10, "Ti": 0, "nitrogen": 40}, "nominal_atomic_percent": {"Si": 33.23, "Ta": 3.69, "O": 37.85, "N": 25.23}, "method": "A learned potential (a NEP fitted to r²SCAN) cooled 16 melts of about 400 atoms from 4210 K at 7 K/ps in LAMMPS. Anions were kept from pairing in the melts, and any percentage of N in the name is of the anions. The densities and neighbours are the potential's, at 300 K, over the 16 that stayed amorphous. The mean coordination counts the anions around a cation, which lie within 2.1 Å of Si and 2.6 Å of Ta, or 0.1 Å more for nitrogen. The neighbours are counted in the same way. The rest are means over small cells, which the potential quenched faster. r²SCAN in the DFT code relaxed the atoms without spin, in a cell whose volume the potential had set, and HSE06 was run on the result. A gap lies between a cell's highest filled and lowest empty levels at Γ, so tail and defect states count. The formation energy is from the elements' crystals and O₂ and N₂ molecules, with no correction. The quench is many orders of magnitude faster than any real melt's, and the glass has no hydrogen or pores, so a deposited film may be denser or lighter. This composition may crystallise, unmix or lose nitrogen when it is really melted.", "check_against_measurements": {"summary": "This method's density was compared with 56 measurements on bulk silicate, aluminate and oxynitride glasses, of which 23 were new after the potential's last refit. It was 4% low on average and 11% low at worst, in the only glass with Ta, and a change between two glasses was off by 3.7% (root mean square). Only one glass had Ti, and every one with nitrogen also had Mg, Sr, Sc, Y or La. The number density is the same quantity over the known mean mass, so it has the same errors. No deposited film was compared, and nor was any gap, formation energy or coordination number.", "properties": {"density": {"bar": "met", "least_change_taken_as_resolved": "8%"}, "number density": {"bar": "met", "least_change_taken_as_resolved": "8%"}}}, "density_g_per_cm3": {"mean": 3.247, "standard_error": 0.014}, "atoms_per_nm3": {"mean": 76.38, "standard_error": 0.345}, "mean_coordination": {"mean": 4.097, "standard_error": 0.005}, "formation_energy_ev_per_atom": {"mean": -2.039, "standard_error": 0.015}, "r2scan_gap_ev": {"mean": 2.395, "standard_error": 0.163}, "hse06_gap_ev": {"mean": 3.349, "standard_error": 0.174}, "each_glass_density_g_per_cm3": [3.298, 3.243, 3.223, 3.245, 3.15, 3.261, 3.284, 3.312, 3.291, 3.234, 3.193, 3.158, 3.299, 3.274, 3.314, 3.175], "neighbours": {"Si": {"O": {"number": 2.072, "distance_angstrom": 1.637}, "N": {"number": 1.928, "distance_angstrom": 1.738}}, "Ta": {"O": {"number": 2.246, "distance_angstrom": 1.99}, "N": {"number": 2.733, "distance_angstrom": 2.034}}}, "small_cells": {"asked": 6, "relaxed": 6, "with_hse06": 6, "whose_relaxation_ended_early": 0, "with_crystalline_order": 0}, "run_times": ["a learned potential's quench at 7 K/ps in LAMMPS, 4 melts to a run, 4 runs (398 to 401 atoms): 3,224 to 5,412 s each on 4 vCPUs (AMD EPYC, Intel Xeon).", "a learned potential's quench of 6 small cells in LAMMPS (81 atoms): 264 s on 4 vCPUs (AMD EPYC).", "r²SCAN relaxation, 6 runs (76 to 84 atoms): 23 to 86 s each on 16 vCPUs (AMD EPYC, Intel Xeon).", "r²SCAN single point, 6 runs (76 to 84 atoms): 5 to 22 s each on 16 vCPUs (AMD EPYC, Intel Xeon).", "HSE06 single point, 6 runs (76 to 84 atoms): 10 to 24 s each on 16 vCPUs (AMD EPYC, Intel Xeon)."]}